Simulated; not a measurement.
{"series": "Binding of C₂H₃O₂⁻, to give Ce(IV) with n × acetate, at a net charge of +4 − n", "what_changes": "the number of ligands, n", "about": "These values are gathered from the members' own records, and the series may have further members that aren't given here. A pair of members is compared in the methods that have both. The methods disagree on it if two put it in opposite orders, each by more than any stated margin, and it's otherwise too close to tell if one is within that margin. Signs are counted likewise. A percentage is null where the mean size is within the margin. Agreement between methods doesn't show that they're right.", "quantities": [{"quantity": "log₁₀ K of binding, with 12 outer waters", "methods_and_checks": ["Single points in def2-TZVPD and SMD water, with any CCSD(T) in a local approximation (DLPNO) and near its basis limit, on B3LYP-D4's structures and vibrations of the lowest forms that a learned potential proposed, at 25 °C. Any CCSD(T) has ωB97M-V's outer waters. All methods share their arrangements, which scatter by about 6 kJ/mol a solute, so small differences between members may be chance. Against 553 binding constants that were measured, or follow from measured constants, ωB97M-V's values with 12 outer waters were 2.5 powers of ten off on average (50% of their mean size), with a mean error of +1.8. The other methods' average misses were: PBE0-D3(BJ) 3.3, r²SCAN-D4 2.9, CCSD(T) 2.5 (on 131). Between like-charged cases that differ only in the ion or the ligand, the 2741 changes were off by 67% of their measured mean size, and 92% of the 1754 of a power of ten or more had the right sign. Within one oxidation state, the 2708 changes were off by 67% of their measured mean size, and 92% of the 1736 of a power of ten or more had the right sign. The check of ωB97M-V, whose marks were 2 powers of ten, 50% and 85%, was missed."], "members": [{"member": "n = 1", "note": "[Ce(H₂O)₉]⁴⁺ + C₂H₃O₂⁻ ⇌ [Ce(C₂H₄O₂)(OH)(H₂O)₇]³⁺ + H₂O.", "ωB97M-V": 4.7, "PBE0-D3(BJ)": 6.7, "r²SCAN-D4": 5.6}, {"member": "n = 2", "note": "[Ce(C₂H₄O₂)(OH)(H₂O)₇]³⁺ + C₂H₃O₂⁻ ⇌ [Ce(C₂H₃O₂)₂(H₂O)₆]²⁺ + 2 H₂O.", "ωB97M-V": 5.8, "PBE0-D3(BJ)": 3.6, "r²SCAN-D4": 6.5}], "agreement": {"margin": 0.5, "all methods": {"on_each_member's_sign": {"agree": 2, "disagree": 0}, "on_each_pair's_order": {"agree": 0, "disagree": 1}}, "PBE0-D3(BJ) against ωB97M-V": {"on_each_member's_sign": {"agree": 2, "disagree": 0}, "on_each_pair's_order": {"agree": 0, "disagree": 1}, "mean_difference": -0.1, "mean_absolute_difference_as_percent_of_the_mean_size": 40.0, "mean_absolute_difference_in_changes_between_members_as_percent_of_their_mean_size": 381.8}, "r²SCAN-D4 against ωB97M-V": {"on_each_member's_sign": {"agree": 2, "disagree": 0}, "on_each_pair's_order": {"agree": 1, "disagree": 0}, "mean_difference": 0.8, "mean_absolute_difference_as_percent_of_the_mean_size": 15.2, "mean_absolute_difference_in_changes_between_members_as_percent_of_their_mean_size": 18.2}}}, {"quantity": "log₁₀ K of binding, with no outer waters", "methods_and_checks": ["Single points in def2-TZVPD and SMD water, with any CCSD(T) in a local approximation (DLPNO) and near its basis limit, on B3LYP-D4's structures and vibrations of the lowest forms that a learned potential proposed, at 25 °C. Each species' form was chosen by ωB97M-V, allowing for outer waters, and so needn't be its lowest without them, or in another method. Against 553 binding constants that were measured, or follow from measured constants, ωB97M-V's values with no outer waters were 9.3 powers of ten off on average (185% of their mean size), with a mean error of +9.3. The other methods' average misses were: PBE0-D3(BJ) 10.0, r²SCAN-D4 10.1, LC-ωPBE-D3(BJ) 10.4, CCSD(T) 9.1 (on 188). Between like-charged cases that differ only in the ion or the ligand, the 2741 changes were off by 121% of their measured mean size, and 93% of the 1754 of a power of ten or more had the right sign. Within one oxidation state, the 2708 changes were off by 120% of their measured mean size, and 93% of the 1736 of a power of ten or more had the right sign. The check of ωB97M-V, whose marks were 2 powers of ten, 50% and 85%, was missed."], "members": [{"member": "n = 1", "note": "[Ce(H₂O)₉]⁴⁺ + C₂H₃O₂⁻ ⇌ [Ce(C₂H₄O₂)(OH)(H₂O)₇]³⁺ + H₂O.", "ωB97M-V": 15.0, "PBE0-D3(BJ)": 15.7, "r²SCAN-D4": 15.4, "LC-ωPBE-D3(BJ)": 16.4}, {"member": "n = 2", "note": "[Ce(C₂H₄O₂)(OH)(H₂O)₇]³⁺ + C₂H₃O₂⁻ ⇌ [Ce(C₂H₃O₂)₂(H₂O)₆]²⁺ + 2 H₂O.", "ωB97M-V": 14.4, "PBE0-D3(BJ)": 13.4, "r²SCAN-D4": 16.6, "LC-ωPBE-D3(BJ)": 12.9}], "agreement": {"margin": 0.5, "all methods": {"on_each_member's_sign": {"agree": 2, "disagree": 0}, "on_each_pair's_order": {"agree": 0, "disagree": 1}}, "PBE0-D3(BJ) against ωB97M-V": {"on_each_member's_sign": {"agree": 2, "disagree": 0}, "on_each_pair's_order": {"agree": 1, "disagree": 0}, "mean_difference": -0.15, "mean_absolute_difference_as_percent_of_the_mean_size": 5.8, "mean_absolute_difference_in_changes_between_members_as_percent_of_their_mean_size": 283.3}, "r²SCAN-D4 against ωB97M-V": {"on_each_member's_sign": {"agree": 2, "disagree": 0}, "on_each_pair's_order": {"agree": 0, "disagree": 1}, "mean_difference": 1.3, "mean_absolute_difference_as_percent_of_the_mean_size": 8.8, "mean_absolute_difference_in_changes_between_members_as_percent_of_their_mean_size": 300.0}, "LC-ωPBE-D3(BJ) against ωB97M-V": {"on_each_member's_sign": {"agree": 2, "disagree": 0}, "on_each_pair's_order": {"agree": 1, "disagree": 0}, "mean_difference": -0.05, "mean_absolute_difference_as_percent_of_the_mean_size": 9.9, "mean_absolute_difference_in_changes_between_members_as_percent_of_their_mean_size": 483.3}}}, {"quantity": "the product's shortest bond from the centre to that ligand, in Å", "methods_and_checks": ["B3LYP-D4 in C-PCM water, with no outer waters. Each species' form was chosen by ωB97M-V, allowing for outer waters, and so needn't be its lowest without them, or in another method."], "members": [{"member": "n = 1", "note": "In [Ce(C₂H₄O₂)(OH)(H₂O)₇]³⁺.", "B3LYP-D4": 2.453}, {"member": "n = 2", "note": "In [Ce(C₂H₃O₂)₂(H₂O)₆]²⁺.", "B3LYP-D4": 2.418}]}]}